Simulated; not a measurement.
{"material": "amorphous SiO₂/largely crystalline HfO₂ with an oxide layer of 75% Sn and 25% Sc", "family": "dipole layers between amorphous silica and largely crystalline hafnia", "design": {"dopant": "Sc", "codopant": "Sn", "share": 75}, "added_cations_1e14_per_cm2": {"Sc": 1.81, "Sn": 5.44}, "method": "Learned potentials made this structure. NEP89 quenched the two films, and PET-MAD relaxed them, and then, with every mass set to 25 u, melted the middle of the stack at 5000 K, held it at 3200 K for 4.5 ps, cooled it to 1400 K in 9 ps and then to 100 K, and relaxed it. r²SCAN at 500 eV (PAW, Γ point, dipole correction) then relaxed it for up to 12 steps, towards 0.12 eV/Å. Atoms tagged 0 stayed where the potentials put them, and those tagged 2 moved as one body. The undoped stacks' and crystalline oxides' values were calculated beforehand in the DFT code, with the same PAW files. A threshold shift is the vacuum step of a blank, which is the same stack with a layer of HfO₂, less this stack's.", "check_against_measurements": "This method missed its check: for six elements, differences between mean shifts were 0.32 V off, where 0.25 was allowed and predicting no change gives 0.44. That supports a large change's direction, and not its size. The other quantities are unchecked. Measured with Sc alone, in other stacks: −0.05 V for a whole film of its oxide, with fixed charge taken out (Adachi et al., ECS Transactions 11(4), 157, 2007). No measured shift was compared for Sn.", "limits": "There is no silicon channel, gate metal or fixed charge, and the layer was put at the interface by hand. The potentials have no explicit long-range electrostatics. PET-MAD's energies favour large dipoles more than r²SCAN's do, so it probably exaggerates differences between layers. The slab's free faces can set its gap. The melt's height is fixed by an assumed volume for each oxide, which the added thickness mostly repeats.", "note": "This is one small glass. Its step scatters from glass to glass by 0.6 to 1.2 V, depending on the layer, so only the mean of many is a prediction. A state's shares are as the DFT code divides it among the atoms, and another division would give other shares.", "zero_of_the_shifts": "The blank only adds HfO₂ to HfO₂, which should shift nothing, yet its vacuum step lies 0.26 ± 0.05 V from that of the stack with no layer, for an unknown cause. So the zero of these shifts is unsure by about that much, and those from the blank were mostly more negative than the measured ones. This layer's mean shift is negative from the blank and positive from the stack with no layer, so the calculation doesn't show which way it moves a threshold.", "threshold_shift_of_all_cells_V": {"mean": -0.063, "standard_error": 0.071, "cells": 120, "mean_from_the_stack_with_no_layer": 0.221}, "r2SCAN": {"vacuum_step_hafnia_less_silica_eV": -0.135, "slab_gap_eV": 2.36, "highest_filled_state_shares": {"O": 0.96, "Si": 0.0, "Hf": 0.04, "Sn": 0.0, "Sc": 0.0}, "lowest_empty_state_shares": {"O": 0.57, "Si": 0.03, "Hf": 0.02, "Sn": 0.36, "Sc": 0.02}, "threshold_shift_V": -1.261, "largest_force_left_eV_per_angstrom": 0.416, "dopants": {"Sc": {"effective_coordination_number": 3.93, "oxygen_bond_angstrom": 2.034, "share_of_its_oxygens_on_Si": 0.56, "share_of_its_oxygens_on_Hf": 0.44}, "Sn": {"effective_coordination_number": 4.91, "oxygen_bond_angstrom": 2.029, "share_of_its_oxygens_on_Si": 0.3, "share_of_its_oxygens_on_Hf": 0.65}}, "Si_O_Si_bridges": 40, "oxygens_on_one_Si": 16, "O_O_bonds": 0}, "structure_from_the_learned_potentials": {"cell_angstrom": [10.5, 10.5, 29.0], "elements": "O O Si O Si O O O O O Si Si O O O O O O O Si O O Si O O O O O Si O O O O Si O Si O Si O O Si O O O Si O O O Si O Si Si Si Si Si O O O O O O O O O Si Si Si Si O Si O Si O O O Hf O O O O O O O Hf Hf O O O O O Hf Hf O O O O O O Hf Hf O O Hf O Hf O O Hf Hf O Hf Hf O O Hf O Hf O O Hf O O O O O O Hf O Hf O O Hf O O O Hf O Hf Hf O O Hf Hf O O Sn O Sn O O O Sc O Sn Sn O O O O O Sn Sc O O Sn O O", "tags": "11101100100001111100010011001010101110101001101101000000001100000111111121221212111222211121221111211111122112211222122221212222112211121122211211111111111111111111111", "positions_angstrom": [[6.226, 9.708, 15.167], [10.12, 4.328, 9.273], [1.186, 0.734, 9.128], [2.556, 7.418, 8.606], [3.431, 2.144, 16.307], [8.109, 6.224, 13.739], [2.048, 0.667, 7.778], [3.734, 3.728, 5.845], [1.174, 9.664, 9.741], [0.396, 8.59, 7.561], [4.088, 7.032, 8.255], [5.14, 9.681, 6.726], [4.251, 5.845, 7.168], [4.621, 8.452, 11.801], [3.878, 9.526, 14.104], [7.127, 1.603, 14.794], [0.565, 7.299, 10.091], [9.053, 7.8, 11.862], [7.866, 5.01, 7.456], [4.957, 4.532, 6.529], [5.914, 10.472, 7.928], [8.099, 0.058, 9.407], [1.022, 4.642, 8.419], [4.654, 8.32, 7.465], [8.929, 2.457, 10.589], [6.418, 8.803, 10.028], [7.579, 8.41, 7.757], [7.849, 2.363, 8.195], [8.246, 7.735, 17.737], [9.134, 9.117, 5.684], [2.338, 4.936, 17.745], [1.551, 3.405, 7.507], [7.365, 4.327, 9.782], [1.189, 8.236, 8.909], [5.898, 0.129, 12.782], [8.889, 4.093, 10.331], [3.381, 0.323, 11.903], [7.139, 3.821, 8.275], [2.011, 2.484, 12.888], [9.204, 5.132, 5.313], [1.992, 1.174, 11.974], [6.347, 9.361, 5.651], [3.873, 10.435, 6.053], [2.07, 4.958, 9.614], [4.462, 9.86, 12.626], [7.524, 7.031, 5.57], [6.639, 6.679, 11.606], [10.23, 1.211, 8.663], [2.306, 0.413, 6.195], [1.706, 1.572, 10.394], [7.704, 5.474, 5.907], [7.001, 9.549, 8.751], [0.225, 5.644, 5.701], [2.143, 3.384, 5.965], [7.676, 8.526, 6.131], [5.615, 3.677, 7.746], [6.231, 4.824, 5.501], [2.024, 1.841, 5.462], [4.834, 6.778, 9.664], [1.589, 7.458, 12.497], [0.423, 7.21, 5.244], [0.58, 5.734, 7.294], [1.295, 9.807, 5.529], [1.266, 4.502, 5.136], [0.193, 8.676, 5.969], [5.623, 7.649, 10.801], [8.178, 6.493, 12.146], [8.756, 1.522, 9.246], [8.947, 5.164, 11.527], [6.951, 0.175, 14.058], [4.301, 3.489, 16.251], [4.655, 9.915, 15.486], [9.168, 6.856, 22.029], [4.467, 1.085, 15.603], [7.418, 9.609, 23.803], [5.671, 8.32, 23.423], [2.963, 1.564, 17.751], [2.173, 4.336, 21.84], [2.389, 7.7, 15.51], [3.922, 1.926, 23.862], [6.508, 2.969, 17.989], [3.958, 8.465, 19.689], [5.813, 4.047, 14.113], [9.174, 3.077, 23.427], [0.42, 0.492, 22.329], [5.676, 4.328, 21.843], [0.424, 1.926, 23.856], [8.374, 10.099, 13.595], [9.475, 1.133, 18.188], [5.421, 0.512, 18.181], [9.169, 8.321, 23.422], [7.303, 4.775, 18.395], [3.916, 9.61, 23.797], [7.42, 7.168, 23.85], [4.004, 0.673, 20.272], [9.55, 8.713, 17.72], [0.962, 5.681, 19.906], [3.722, 5.946, 20.217], [7.42, 5.737, 22.323], [0.822, 3.37, 14.402], [9.024, 3.935, 18.844], [1.987, 2.252, 15.63], [5.563, 7.186, 19.639], [0.182, 0.707, 20.308], [2.062, 7.492, 19.97], [3.917, 7.17, 23.849], [3.92, 4.366, 23.795], [2.568, 4.171, 19.65], [0.887, 8.619, 16.693], [0.416, 9.611, 23.794], [3.918, 5.739, 22.323], [6.233, 2.972, 15.856], [6.922, 5.71, 20.107], [7.424, 1.924, 23.864], [3.921, 0.492, 22.335], [0.422, 4.367, 23.791], [3.392, 6.373, 16.747], [5.674, 9.579, 21.845], [2.171, 6.859, 22.025], [5.674, 3.074, 23.43], [2.173, 1.606, 22.041], [3.565, 5.324, 12.021], [5.67, 6.852, 22.033], [1.565, 9.99, 18.185], [2.168, 9.582, 21.839], [9.172, 4.331, 21.84], [2.173, 3.078, 23.425], [5.673, 1.603, 22.048], [3.684, 10.145, 18.571], [7.557, 1.292, 20.212], [9.171, 1.607, 22.043], [7.422, 0.489, 22.336], [0.904, 3.022, 18.928], [9.996, 2.046, 14.067], [0.243, 6.518, 16.283], [2.169, 8.322, 23.419], [5.215, 6.304, 17.891], [5.607, 1.807, 19.605], [0.419, 5.741, 22.318], [7.425, 4.365, 23.798], [9.164, 9.582, 21.843], [9.351, 2.205, 19.856], [0.126, 5.021, 17.772], [0.421, 7.171, 23.845], [2.505, 5.163, 14.968], [4.141, 4.971, 13.832], [4.877, 6.47, 15.042], [0.875, 1.394, 17.576], [7.233, 4.711, 16.284], [7.268, 8.205, 18.968], [2.163, 7.485, 17.966], [9.643, 9.612, 19.654], [0.095, 8.587, 14.57], [1.031, 6.74, 14.376], [6.848, 6.308, 15.19], [4.103, 9.153, 16.771], [0.678, 5.094, 13.099], [4.274, 3.295, 19.609], [0.792, 0.067, 12.442], [7.508, 7.73, 16.316], [1.729, 5.767, 11.391], [0.231, 8.665, 11.634], [0.518, 0.093, 16.011], [0.005, 3.824, 16.242], [10.168, 0.092, 14.212], [0.328, 8.268, 20.18], [8.796, 6.215, 18.018]]}, "structure_after_r2SCAN": {"cell_angstrom": [10.5, 10.5, 29.0], "elements": "O O Si O Si O O O O O Si Si O O O O O O O Si O O Si O O O O O Si O O O O Si O Si O Si O O Si O O O Si O O O Si O Si Si Si Si Si O O O O O O O O O Si Si Si Si O Si O Si O O O Hf O O O O O O O Hf Hf O O O O O Hf Hf O O O O O O Hf Hf O O Hf O Hf O O Hf Hf O Hf Hf O O Hf O Hf O O Hf O O O O O O Hf O Hf O O Hf O O O Hf O Hf Hf O O Hf Hf O O Sn O Sn O O O Sc O Sn Sn O O O O O Sn Sc O O Sn O O", "tags": "11101100100001111100010011001010101110101001101101000000001100000111111121221212111222211121221111211111122112211222122221212222112211121122211211111111111111111111111", "positions_angstrom": [[6.409, 9.738, 14.983], [10.12, 4.313, 9.252], [1.142, 0.719, 9.079], [2.556, 7.418, 8.606], [3.603, 2.19, 16.0], [8.268, 6.333, 13.696], [2.048, 0.667, 7.778], [3.734, 3.728, 5.845], [1.155, 9.672, 9.723], [0.396, 8.59, 7.561], [4.088, 7.032, 8.255], [5.14, 9.681, 6.726], [4.251, 5.845, 7.168], [4.599, 8.552, 11.744], [3.975, 9.695, 14.044], [7.25, 1.68, 14.596], [0.587, 7.307, 10.095], [9.048, 7.855, 11.73], [7.866, 5.01, 7.456], [4.957, 4.532, 6.529], [5.914, 10.472, 7.928], [8.081, 0.063, 9.42], [1.022, 4.642, 8.419], [4.654, 8.32, 7.465], [8.938, 2.458, 10.582], [6.434, 8.788, 10.015], [7.579, 8.41, 7.757], [7.849, 2.363, 8.195], [8.323, 7.71, 17.581], [9.134, 9.117, 5.684], [2.472, 4.974, 17.663], [1.551, 3.405, 7.507], [7.365, 4.318, 9.781], [1.189, 8.236, 8.909], [5.977, 0.209, 12.628], [8.896, 4.096, 10.322], [3.444, 0.509, 11.843], [7.139, 3.821, 8.275], [1.884, 2.741, 12.508], [9.204, 5.132, 5.313], [2.01, 1.3, 11.83], [6.347, 9.361, 5.651], [3.873, 10.435, 6.053], [2.078, 4.968, 9.602], [4.504, 9.993, 12.536], [7.524, 7.031, 5.57], [6.621, 6.724, 11.654], [10.187, 1.181, 8.614], [2.306, 0.413, 6.195], [1.718, 1.612, 10.25], [7.704, 5.474, 5.907], [7.001, 9.549, 8.751], [0.225, 5.644, 5.701], [2.143, 3.384, 5.965], [7.676, 8.526, 6.131], [5.615, 3.677, 7.746], [6.231, 4.824, 5.501], [2.024, 1.841, 5.462], [4.83, 6.793, 9.67], [1.632, 7.501, 12.438], [0.423, 7.21, 5.244], [0.58, 5.734, 7.294], [1.295, 9.807, 5.529], [1.266, 4.502, 5.136], [0.193, 8.676, 5.969], [5.61, 7.675, 10.81], [8.208, 6.545, 12.1], [8.741, 1.52, 9.25], [8.947, 5.202, 11.48], [7.072, 0.246, 13.863], [4.478, 3.561, 16.024], [4.858, 9.975, 15.39], [9.244, 6.834, 21.9], [4.812, 1.158, 15.573], [7.495, 9.587, 23.673], [5.748, 8.298, 23.294], [2.958, 1.68, 17.393], [2.249, 4.314, 21.71], [2.395, 7.777, 15.403], [3.999, 1.904, 23.732], [6.648, 2.955, 17.889], [4.017, 8.525, 19.512], [6.08, 4.349, 14.091], [9.251, 3.056, 23.298], [0.496, 0.47, 22.199], [5.753, 4.306, 21.713], [0.5, 1.904, 23.727], [8.506, 10.228, 13.352], [9.528, 1.151, 18.109], [5.488, 0.544, 18.082], [9.246, 8.299, 23.292], [7.484, 4.766, 18.305], [3.992, 9.588, 23.668], [7.496, 7.147, 23.72], [4.04, 0.716, 20.132], [9.606, 8.728, 17.507], [1.04, 5.706, 19.73], [3.815, 5.98, 20.105], [7.496, 5.715, 22.194], [1.019, 3.418, 14.283], [9.188, 3.919, 18.718], [2.494, 2.217, 14.876], [5.621, 7.208, 19.509], [0.239, 0.664, 20.191], [2.14, 7.56, 19.865], [3.994, 7.149, 23.72], [3.997, 4.344, 23.665], [2.706, 4.182, 19.556], [0.962, 8.764, 16.586], [0.492, 9.59, 23.664], [3.995, 5.718, 22.194], [6.397, 2.95, 15.816], [6.991, 5.719, 19.964], [7.501, 1.902, 23.734], [3.997, 0.47, 22.206], [0.498, 4.345, 23.661], [3.444, 6.454, 16.65], [5.75, 9.557, 21.715], [2.247, 6.837, 21.896], [5.751, 3.053, 23.3], [2.25, 1.585, 21.911], [3.649, 5.411, 12.001], [5.746, 6.831, 21.903], [1.624, 10.109, 18.035], [2.244, 9.56, 21.71], [9.249, 4.31, 21.71], [2.25, 3.056, 23.296], [5.75, 1.581, 21.918], [3.723, 10.224, 18.428], [7.654, 1.276, 20.101], [9.247, 1.585, 21.914], [7.498, 0.468, 22.207], [1.047, 3.011, 19.055], [10.088, 2.17, 14.031], [0.312, 6.297, 16.12], [2.246, 8.301, 23.289], [5.219, 6.395, 17.767], [5.707, 1.811, 19.51], [0.496, 5.72, 22.188], [7.501, 4.343, 23.668], [9.241, 9.56, 21.713], [9.468, 2.207, 19.806], [0.301, 5.018, 17.756], [0.497, 7.149, 23.716], [2.58, 5.205, 14.872], [4.251, 5.034, 13.806], [4.926, 6.571, 14.959], [0.876, 1.581, 17.454], [7.448, 4.669, 16.226], [7.363, 8.205, 18.821], [2.177, 7.551, 17.843], [9.652, 9.629, 19.492], [0.13, 8.683, 14.489], [1.054, 6.805, 14.298], [6.892, 6.165, 15.04], [4.228, 9.219, 16.643], [0.703, 5.164, 13.046], [4.395, 3.301, 19.432], [0.877, 0.156, 12.359], [7.517, 7.594, 16.211], [1.79, 5.776, 11.381], [0.245, 8.714, 11.626], [0.664, 0.25, 15.873], [0.512, 3.38, 16.439], [10.25, 0.221, 14.106], [0.394, 8.308, 19.978], [8.948, 6.233, 17.958]]}, "run_times": ["melt and quench of 2 cells with the learned potential PET-MAD, 64 runs (167 atoms): 2,119 to 5,516 s each on 4 vCPUs (AMD EPYC, Intel Xeon).", "r²SCAN relaxation, 127 runs (167 atoms): 116 to 1,240 s each on 16 vCPUs (AMD EPYC, Intel Xeon).", "HSE06 single point, 4 runs (167 atoms): 439 to 842 s each on 16 vCPUs (AMD EPYC, Intel Xeon)."]}